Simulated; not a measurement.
{"formula": "ScRu4Ge3", "space_group": "I4/mmm", "property": "Mössbauer parameters", "of": {"nucleus": "99Ru"}, "method": {"name": "r²SCAN", "program": "dft", "known_error": "In our tests its isomer shifts missed 11 measured ones by 0.06 mm/s on average, of a range of 1.9."}, "notes": ["The parameters are for atoms at rest. Velocities are for the γ ray of 89.4 keV. The coupling is eQVzz, for the excited level's tabulated quadrupole moment Q of +231 mb (Stone, IAEA, INDC(NDS)-0833, 2021).", "The isomer shift is against Ru metal, from the density at the nucleus by a straight line that is fitted to the measured shifts of 11 sites. Four of those are complex ions, which we calculated in salts of our own choice. We haven't compared this nucleus's calculated couplings with measured ones."], "structure": {"cell": {"a": 4.291, "c": 12.203}, "sites": [["Sc", "2a", 0, 0, 0], ["Ru", "8g", 0, 0.5, 0.1326], ["Ge", "2b", 0, 0, 0.5], ["Ge", "4e", 0, 0, 0.2472]], "relaxed_in": "r²SCAN", "starting_structure": "a guess, made by putting other elements into another crystal's structure, and relaxing or resizing it with learned potentials"}, "values": {"sites": {"Ru": {"isomer_shift_mm_per_s": -0.59, "quadrupole_coupling_mm_per_s": -0.1, "Vzz_1e21_V_per_m2": -1.33, "asymmetry": 0.48, "Vzz_axis": "at right angles to c"}}}, "ground_state": {"method": "r²SCAN", "program": "dft", "energy_above_hull_meV_per_atom": 0, "magnetic_order": "none"}, "notes_on_the_results": {"notes": ["By Löwdin's projections, Ru's d orbitals hold 7.56 electrons, and dxy + dx²−y² − (dxz + dyz)/2 − dz² is −0.05, with z along the axis of Vzz. These counts move charge from anions to cations, so they compare only between sites with like neighbours, and to about 0.03 electron. A positive imbalance makes Vzz more positive, but uneven p orbitals, which aren't counted, often outweigh it."]}, "run_times": {"this_property": ["r²SCAN single point with electric field gradients (8 atoms, 4,000 k-points): 14 s on 16 vCPUs (AMD EPYC).", "r²SCAN single point with electric field gradients (8 atoms, 1,728 k-points): 22 s on 4 vCPUs (AMD EPYC).", "r²SCAN single point (8 atoms, 800 k-points): 18 s on 4 vCPUs (AMD EPYC).", "Together these used 6.4 vCPU-minutes."]}}